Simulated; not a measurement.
{"formula": "Rh2IrZn8", "space_group": "Immm", "property": "orbital make-up of the electronic states", "method": {"name": "r²SCAN, with Löwdin's projections of the states", "program": "our DFT code", "known_error": "In our tests on 61 crystals, our DFT code and VASP agreed within 0.05 eV on a centre and 1 point on a share nine times in ten, but another choice of orbitals often changes a share by 10 to 60% of itself, and typically moves a centre by 0.1 eV, or by 0.3 for an early metal's d and 0.7 for a metal's p."}, "notes": ["Our DFT code projects the states on free atoms' orbitals, made orthogonal by Löwdin's method, and our own script averages over energy, so counts and shares are approximate.", "A shell's centre is the mean energy of the middle 80% of its filled states, over all its element's atoms, and its marks are the means around their 10% and 90% points. Its count includes its share of the bonds, so a formally empty shell has one too.", "In our tests against measurement (in arXiv:1505.05245 and arXiv:2007.11150), r²SCAN put the d states of Zn and Cd 1.6 to 3.2 eV too high.", "Energies are from the Fermi level, and states are counted down to −12 eV, or −17 for Zn 3d. A shell may have gaps between its marks, so its centre is a mean and needn't be a level. Weight in a distant band can pull a mark far out, and the centre too.", "Densities of states are of both spins, and are converged to about 5%, except beside narrow peaks and in dips. Those at the Fermi level are averaged over about 0.1 eV, so beside a steep edge they take in its tail.", "These states are calculated without spin–orbit coupling, which would split Ir 5d."], "caution": "Some of these results are doubtful; see the notes after them.", "values": {"filled_shells": {"Rh 4d": {"electrons_per_atom": 8.9, "centre_eV": -2.34, "lower_mark_eV": -5.0, "upper_mark_eV": -1.1}, "Ir 5d": {"electrons_per_atom": 8.6, "centre_eV": -2.74, "lower_mark_eV": -5.7, "upper_mark_eV": -1.3}, "Zn 3d": {"electrons_per_atom": 10.0, "centre_eV": -7.42, "lower_mark_eV": -8.0, "upper_mark_eV": -6.8}}, "states_at_the_fermi_level_per_eV_per_atom": 0.24, "mean_states_per_eV_per_atom_in_ranges_from_the_fermi_level": {"−1.5 to 0 eV": 0.48, "−0.3 to 0 eV": 0.26, "0 to 0.3 eV": 0.26, "0 to 1.5 eV": 0.27}, "shares_at_the_fermi_level_percent": {"Rh 4d": 26, "Ir 5d": 12, "Zn 3d": 2, "the rest": 60}, "states_at_the_fermi_level_per_eV_per_atom_of_its_element": {"Rh 4d": 0.34, "Ir 5d": 0.31, "Zn 3d": 0.007}}, "structure": {"cell": {"a": 4.104, "b": 6.695, "c": 11.207}, "sites": [["Rh", "4i", 0, 0, 0.2863], ["Ir", "2a", 0, 0, 0], ["Zn", "4h", 0, 0.1872, 0.5], ["Zn", "4j", 0.5, 0, 0.1448], ["Zn", "8l", 0, 0.3004, 0.1438]], "relaxed_in": "r²SCAN", "starting_structure": "a calculated one from the Alexandria database"}, "ground_state": {"method": "r²SCAN", "program": "our DFT code", "energy_above_hull_meV_per_atom": 53, "magnetic_order": "none"}, "notes_on_the_results": {"notes": ["Within 1.5 eV of the Fermi level the density of states, per eV and atom and averaged over about 0.1 eV, is highest (0.92) at the lower end of that range. Within 1.5 eV of the Fermi level it is lowest (0.22) at the upper end of that range.", "The rest of the states lies in shells that aren't named, such as most elements' outer s, or in no orbital, as between the atoms. At the Fermi level it is so large that the named shells are a poor description. Most metals' empty p shells aren't projected on, so their neighbours' counts and shares take in part of that weight."]}, "run_times": {"this_property": ["Our DFT code, r²SCAN single point with density of states (11 atoms, 9×9×9 k-mesh, 17×17×17 k-mesh for the density of states): 47 s on 16 vCPUs (AMD EPYC)."]}}